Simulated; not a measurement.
{"series": "HBr*, on the clean faces of conductors", "what_changes": "the face", "about": "These values are gathered from the members' own records, and the series may have further members that aren't given here. A pair of members is compared in the methods that have both. The methods disagree on it if two put it in opposite orders, each by more than any stated margin, and it's otherwise too close to tell if one is within that margin. Signs are counted likewise. A percentage is null where the mean size is within the margin. Agreement between methods doesn't show that they're right.", "quantities": [{"quantity": "the energy of HBr(g) → HBr*, in eV", "methods_and_checks": ["Plane-wave PAW DFT. rev-vdW-DF2 made the structures and vibrations, from starts that learned potentials proposed, and r²SCAN+rVV10, optB88-vdW and RPBE are single points on those structures. optB88-vdW is close kin to rev-vdW-DF2, so their agreement shows little, and RPBE has no dispersion, so it binds large fragments too weakly. A star marks what is adsorbed. Each fragment is alone in its cell on a clean face, where a film that grows is crowded and rough. Energies are electronic, with no zero-point energy unless they say so. Against 9 binding energies of H, O and small molecules on Ru, Rh and Ir, derived from measurements, the mean absolute error was 0.33 eV (29% of the mean size) in rev-vdW-DF2, 0.49 (43%) in r²SCAN+rVV10, 0.33 (29%) in optB88-vdW and 0.29 (25%) in RPBE. In rev-vdW-DF2, all of them were too strong. RPBE's error is mostly that of NH₃ and two alkanes, which it binds too weakly or not at all. In rev-vdW-DF2, 7 differences between them of over 0.2 eV (0.61 on average) were 25% off, and 100% had the right sign. So rev-vdW-DF2 missed our pass mark (0.2 eV and 25%, with differences under 50% off and 85% right in sign). Trends between faces are barely tested. No measured case had a halogen, a precursor or a large ligand, or was on Mo or a compound."], "members": [{"member": "Al₃Sc(111)", "note": "In DFT 1 of its 3 starts didn't stay whole, and the lowest of those became Br* + H*, so this minimum may be a high and short-lived one, whose energy is no guide to how strongly the face binds it.", "rev-vdW-DF2": -0.41, "r²SCAN+rVV10": -0.42, "optB88-vdW": -0.43, "RPBE": -0.03}, {"member": "Al₃Ta(110)", "rev-vdW-DF2": -0.31, "r²SCAN+rVV10": -0.3, "optB88-vdW": -0.33, "RPBE": -0.03}, {"member": "Al₃Ti(110)", "rev-vdW-DF2": -0.28, "r²SCAN+rVV10": -0.26, "optB88-vdW": -0.31, "RPBE": -0.01}, {"member": "C49-TiSi₂(021)", "note": "In DFT 2 of its 5 starts didn't stay whole, and the lowest of those became Br* + H*, so this minimum may be a high and short-lived one, whose energy is no guide to how strongly the face binds it.", "rev-vdW-DF2": -0.27, "r²SCAN+rVV10": -0.27, "optB88-vdW": -0.3, "RPBE": 0.01}, {"member": "C54-TiSi₂(111)", "rev-vdW-DF2": -0.26, "r²SCAN+rVV10": -0.26, "optB88-vdW": -0.29, "RPBE": 0.04}, {"member": "C54-TiSi₂(131)", "note": "In DFT 3 of its 5 starts didn't stay whole, and the lowest of those became Br* + H*, so this minimum may be a high and short-lived one, whose energy is no guide to how strongly the face binds it.", "rev-vdW-DF2": -0.68, "r²SCAN+rVV10": -0.73, "optB88-vdW": -0.71, "RPBE": -0.25}, {"member": "D0₂₃-ZrAl₃(110)", "rev-vdW-DF2": -0.31, "r²SCAN+rVV10": -0.28, "optB88-vdW": -0.33, "RPBE": 0.0}, {"member": "HfSi(210)", "rev-vdW-DF2": -0.6, "r²SCAN+rVV10": -0.65, "optB88-vdW": -0.62, "RPBE": -0.18}, {"member": "Mo(110)", "rev-vdW-DF2": -0.52, "r²SCAN+rVV10": -0.58, "optB88-vdW": -0.5, "RPBE": 0.05}, {"member": "Mo(111)", "rev-vdW-DF2": -0.45, "r²SCAN+rVV10": -0.51, "optB88-vdW": -0.48, "RPBE": -0.05}, {"member": "Mo(321)", "rev-vdW-DF2": -0.6, "r²SCAN+rVV10": -0.69, "optB88-vdW": -0.6, "RPBE": -0.11}, {"member": "Mo₃Si(110)", "note": "In DFT 1 of its 5 starts didn't stay whole, and the lowest of those became Br* + H*, so this minimum may be a high and short-lived one, whose energy is no guide to how strongly the face binds it.", "rev-vdW-DF2": -0.37, "r²SCAN+rVV10": -0.39, "optB88-vdW": -0.38, "RPBE": 0.09}, {"member": "Mo₅Si₃(110)", "rev-vdW-DF2": -0.31, "r²SCAN+rVV10": -0.31, "optB88-vdW": -0.34, "RPBE": 0.08}, {"member": "NbSi₂(10-12)", "rev-vdW-DF2": -0.26, "r²SCAN+rVV10": -0.28, "optB88-vdW": -0.3, "RPBE": 0.04}, {"member": "ScSi(010)", "note": "In DFT 1 of its 5 starts didn't stay whole, and the lowest of those became Br* + H*, so this minimum may be a high and short-lived one, whose energy is no guide to how strongly the face binds it.", "rev-vdW-DF2": -0.47, "r²SCAN+rVV10": -0.46, "optB88-vdW": -0.51, "RPBE": -0.05}, {"member": "TiSi(210)", "rev-vdW-DF2": -0.53, "r²SCAN+rVV10": -0.56, "optB88-vdW": -0.56, "RPBE": -0.1}, {"member": "W(110)", "rev-vdW-DF2": -0.45, "r²SCAN+rVV10": -0.53, "optB88-vdW": -0.45, "RPBE": 0.0}, {"member": "ZrSi₂(021)", "note": "In DFT 3 of its 5 starts didn't stay whole, and the lowest of those became Br* + H*, so this minimum may be a high and short-lived one, whose energy is no guide to how strongly the face binds it.", "rev-vdW-DF2": -0.33, "r²SCAN+rVV10": -0.32, "optB88-vdW": -0.35, "RPBE": 0.12}, {"member": "hexagonal MoSi₂(10-11)", "rev-vdW-DF2": -0.29, "r²SCAN+rVV10": -0.3, "optB88-vdW": -0.33, "RPBE": 0.04}, {"member": "tetragonal MoSi₂(110)", "rev-vdW-DF2": -0.61, "r²SCAN+rVV10": -0.63, "optB88-vdW": -0.61, "RPBE": -0.11}, {"member": "tetragonal MoSi₂(112)", "rev-vdW-DF2": -0.3, "r²SCAN+rVV10": -0.32, "optB88-vdW": -0.34, "RPBE": 0.03}, {"member": "tetragonal WSi₂(112)", "rev-vdW-DF2": -0.3, "r²SCAN+rVV10": -0.31, "optB88-vdW": -0.34, "RPBE": 0.03}, {"member": "β-Mo₂N(001)", "note": "In DFT 1 of its 4 starts didn't stay whole, and the lowest of those became Br* + H*, so this minimum may be a high and short-lived one, whose energy is no guide to how strongly the face binds it.", "rev-vdW-DF2": -0.55, "r²SCAN+rVV10": -0.62, "optB88-vdW": -0.58, "RPBE": -0.05}, {"member": "γ-TiAl(110)", "rev-vdW-DF2": -0.29, "r²SCAN+rVV10": -0.28, "optB88-vdW": -0.32, "RPBE": -0.01}, {"member": "ε-TaN(10-11)", "rev-vdW-DF2": -0.85, "r²SCAN+rVV10": -0.94, "optB88-vdW": -0.88, "RPBE": -0.31}], "agreement": {"margin": 0.05, "all methods but RPBE": {"on_each_member's_sign": {"agree": 25, "disagree": 0}, "on_each_pair's_order": {"agree": 202, "disagree": 1, "too_close_to_tell": 97}}, "all methods": {"on_each_member's_sign": {"agree": 6, "disagree": 3, "too_close_to_tell": 16}, "on_each_pair's_order": {"agree": 152, "disagree": 18, "too_close_to_tell": 130}}, "r²SCAN+rVV10 against rev-vdW-DF2": {"on_each_member's_sign": {"agree": 25, "disagree": 0}, "on_each_pair's_order": {"agree": 212, "disagree": 0, "too_close_to_tell": 88}, "mean_difference": -0.024, "mean_absolute_difference_as_percent_of_the_mean_size": 7.4, "mean_absolute_difference_in_changes_between_members_as_percent_of_their_mean_size": 23.1}, "optB88-vdW against rev-vdW-DF2": {"on_each_member's_sign": {"agree": 25, "disagree": 0}, "on_each_pair's_order": {"agree": 207, "disagree": 0, "too_close_to_tell": 93}, "mean_difference": -0.0236, "mean_absolute_difference_as_percent_of_the_mean_size": 5.9, "mean_absolute_difference_in_changes_between_members_as_percent_of_their_mean_size": 9.2}, "RPBE against rev-vdW-DF2": {"on_each_member's_sign": {"agree": 6, "disagree": 3, "too_close_to_tell": 16}, "on_each_pair's_order": {"agree": 156, "disagree": 15, "too_close_to_tell": 129}, "mean_difference": 0.394, "mean_absolute_difference_as_percent_of_the_mean_size": 92.8, "mean_absolute_difference_in_changes_between_members_as_percent_of_their_mean_size": 59.3}}}]}